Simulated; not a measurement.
{"step": "Mo((CH3)3CN)2(N(CH3)2)2* → Mo(CH3C(CH2)(CH3)N)((CH3)3CN)(N(CH3)2)2* + H*", "covered_by": "Al*, 25 in the cell, or 14.3 a nm²", "face": "Mo(110)", "about": "Part of a network of reactions for the thermal atomic layer deposition of Mo on itself. The slab was cut from the crystal at rev-vdW-DF2's lattice (a = 3.149 Å), and is 6.7 Å thick, with its lowest 50% of atoms held. In rev-vdW-DF2's tests of this slab with Cl, CO and an adatom, a finer k-mesh than the energies' moved an energy of adsorption by up to 0.03 eV (1.5%), a wider cell (where the site was the same) by 0.02 eV (0.8%), and more held layers by 0.02 eV (0.9%), where the percentages are of those energies' mean size. ", "method": "Plane-wave PAW DFT in our DFT code. rev-vdW-DF2 made the structures and vibrations, from starts that learned potentials proposed, and r²SCAN+rVV10, optB88-vdW and RPBE are single points on those structures. optB88-vdW is close kin to rev-vdW-DF2, so their agreement shows little. RPBE has no dispersion, so it binds large fragments too weakly, to the slab and to each other. A star marks what is adsorbed. Energies are electronic, with no zero-point energy unless they say so. PET-MAD ran with D3 dispersion. The slab is Mo100, with its lowest 50 atoms held, in a cell of 1.75 nm² by 30 Å, with a dipole correction. Its k-mesh is 2×2 shifted for structures and 3×3 for energies, which are extrapolated from a Gaussian smearing of 0.2 eV. Each energy had a search for lower electronic states. rev-vdW-DF2's also tested for a magnet, and the other methods have spin only where it found one. In a bond or a structure the slab's atoms are marked (s) and the layer's (l), and z is from the slab's highest atom under the layer alone. Atoms count as bonded within 1.22 times the sum of their covalent radii plus 0.1 Å, and hollows of different stacking aren't told apart. Wavenumbers are with the slab held still, so by the reduced mass the stretch of a bond to one of its atoms is too low, by up to about half where that atom is much the lighter. The layer is held still too, so the stretch of a heavy atom's bond to one of its light atoms can be several times too low. The layer serves as the surface. Its atoms stay near their places in the lowest arrangement found in which all touch the slab, and none of the slab's moves by over about 1.8 Å. Each energy is taken against that layer alone. Whatever the equation names is added to the whole layer. Whether such a layer would form, or last at a process's temperature, isn't tested here. Each reactant and product is at its lowest found, in a cell of its own with the whole layer.", "the_layer_alone_in_rev-vdW-DF2": {"copies_by_their_bonds": {"Al to 3 Mo": 25}, "contacts_of_bonding_length_between_copies": {"Al–Al": 75}}, "search": "The learned potential PET-MAD began 18 scans and 40 guesses with the bonds half made, and refined the lowest. DFT tried 2 of its lowest paths, and a lower one may exist. Moves between sites are taken to be faster than the step.", "known_errors": ["Against 15 barriers of small molecules on Ru, Rh, Ir and NiAl, derived from measurements (three are those of functionals that match molecular beams, one of them RPBE), the mean absolute error was 0.41 eV (46% of the mean size) in rev-vdW-DF2, 0.50 (55%) in r²SCAN+rVV10, 0.35 (39%) in optB88-vdW and 0.16 (18%) in RPBE. On average rev-vdW-DF2 put the 7 from the gas 0.56 eV (77%) too low, the 5 splittings on the surface 0.29 eV (31%) too low and the 3 recombinations 0.28 eV (22%) too high. In rev-vdW-DF2, 29 differences between them of over 0.2 eV (0.87 on average) were 58% off, and 86% had the right sign. So rev-vdW-DF2 missed our pass mark (0.2 eV and 25%, with differences under 50% off and 85% right in sign). RPBE met it. Trends between faces are barely tested. No measured case had a halogen, a precursor or a large ligand, or was on Mo or a silicide.", "In all 26 whole reactions that were checked against tabulated enthalpies (of metal halides, carbonyls and RuO₄), all four methods put the way from the gaseous precursor to the film too far uphill, by a mean 1.6 to 1.9 eV a molecule (47% to 57% of the mean size). Their spread doesn't show this error, and how it's shared among the steps is unknown.", "That check is of clean faces. Among spectators only two values were checked, water's binding among O on Ru and CO's barrier to burning among O on Rh (with 0.44 of a layer, against the measured 0.5), and the mean absolute error was 0.18 eV (20% of the mean size) in rev-vdW-DF2, 0.33 (37%) in r²SCAN+rVV10, 0.18 (21%) in optB88-vdW and 0.27 (30%) in RPBE. These are too few for a pass.", "A lower arrangement may exist. A fragment that is no step's reactant has seldom had such a start.", "Of 161 random states and tops on covered faces, a search twice as long from another seed found one lower by over 0.1 eV for 29 (18%), by 1.12 eV at most, and only a higher one for 25. It found one for 1 of the 2 that had none.", "In 14 random cases with no spin in the narrower cells, VASP's r²SCAN+rVV10 gave the saddles' heights over their two ends within 0.008 eV of this program's on average (1.0% of their mean size), and 0.04 eV at worst."], "outcome": "The top is a saddle that was converged on DFT's forces, with a negative curvature along its mode. DFT relaxations from its two sides gave the structures before and after it. Those could stop at 0.05 eV/Å, so either may be a shelf and no true minimum.", "top_above_the_reactants_eV": {"covered": {"rev-vdW-DF2": 1.2, "r²SCAN+rVV10": 1.19, "optB88-vdW": 1.28, "RPBE": 1.34, "range": "0.15 eV, 12% of their mean size (0.09 eV without RPBE)"}, "clean": {"rev-vdW-DF2": 0.76, "r²SCAN+rVV10": 0.8, "optB88-vdW": 0.86, "RPBE": 0.95}}, "top_above_the_free_molecule_eV": {"covered": {"rev-vdW-DF2": -0.87, "r²SCAN+rVV10": -1.36, "optB88-vdW": -0.93, "RPBE": 2.42, "range": "3.78 eV, 271% of their mean size (0.49 eV without RPBE)", "signs": "differ, but only by RPBE's"}, "clean": {"rev-vdW-DF2": -3.92, "r²SCAN+rVV10": -4.48, "optB88-vdW": -3.82, "RPBE": 0.51}}, "rise_of_the_top_from_the_clean_face_eV": {"rev-vdW-DF2": 3.05, "r²SCAN+rVV10": 3.11, "optB88-vdW": 2.89, "RPBE": 1.91, "range": "1.20 eV, 44% of their mean size (0.22 eV without RPBE)", "signs": "agree"}, "rates": {"about": "By transition-state theory, at kT/h over the highest in free energy of the top and the two sides, with no tunnelling, diffusion or count of equivalent paths. Where two fragments meet, a constant is per site, and is to be multiplied by both coverages. The adsorbate's atoms vibrate harmonically on a rigid slab, with imaginary modes and those under 50 cm⁻¹ raised to that, which understates the entropy of what is loosely bound. They leave out the layer's own vibrations and the entropy of its arrangements. The products apart have no energy here, so no rise to them is counted.", "°C": [200, 300, 400], "forward": {"rev-vdW-DF2_zero_point_change_to_the_top_eV": -0.2, "rev-vdW-DF2_prefactor_over_the_top_at_300_°C_per_s": "1.4e+12", "log10_rate_constant_per_s": {"rev-vdW-DF2": [1.4, 3.3, 4.6], "r²SCAN+rVV10": [1.5, 3.4, 4.7], "optB88-vdW": [0.5, 2.6, 4.1], "RPBE": [-0.1, 2.1, 3.7], "range": [1.6, 1.3, 1.0], "range_without_RPBE": [1.0, 0.8, 0.6]}}, "from_the_gas": {"about": "Of an ideal gas that is trapped at every collision, and then either leaves or takes this step, on 15 sites a nm².", "collisions_per_site_and_s_at_10_Pa": [4500.0, 4100.0, 3700.0], "log10_chance_per_collision": {"rev-vdW-DF2": [-1.4, -3.1, -4.3], "r²SCAN+rVV10": [0.0, 0.0, -0.7], "optB88-vdW": [-0.8, -2.6, -3.8], "RPBE": [-36.4, -32.0, -28.9], "range": [36.4, 32.0, 28.2], "range_without_RPBE": [1.4, 3.1, 3.6]}}}, "in_rev-vdW-DF2": {"apart": {"Mo((CH3)3CN)2(N(CH3)2)2*": "Mo to 4 Al; N to 1 Al (×3)"}, "along_the_path": {"before": {"eV_against_the_top_on_the_structures_mesh": -1.22, "parting_C7–H10_Å": 1.1, "bonded": "Mo to 4 Al; N to 1 Al (×3)"}, "top": {"eV_against_the_top_on_the_structures_mesh": 0.0, "parting_C7–H10_Å": 1.49, "bonded": "Mo to 4 Al; C to 1 Al; H to 2 Al; N to 1 Al (×3)"}, "after": {"eV_against_the_top_on_the_structures_mesh": -1.05, "parting_C7–H10_Å": 2.66, "bonded": "Mo to 4 Al; C to 1 Al; H to 2 Al; N to 1 Al (×3)"}}, "at_the_top": {"bonds_to_the_slab_Å": {"Mo1–Al(l)": [2.63, 2.91, 2.96, 3.11], "C7–Al(l)": [2.29], "H10–Al(l)": [1.86, 1.9], "N15–Al(l)": [1.92], "N34–Al(l)": [1.97], "N43–Al(l)": [1.99]}, "own_bonds_Å": {"C2–C6": 1.55, "C6–C7": 1.54, "C6–C11": 1.54, "Mo1–N15": 1.98, "C6–N15": 1.49, "C16–C20": 1.54, "C20–C21": 1.54, "C20–C25": 1.54, "Mo1–N29": 1.77, "C20–N29": 1.45, "Mo1–N34": 2.29, "C30–N34": 1.47, "N34–C35": 1.48, "Mo1–N43": 2.35, "C39–N43": 1.47, "N43–C44": 1.47}, "bader_charge_e": -3.05, "bader_charges_e": {"Mo1": 1.06, "C2": 0.01, "C6": 0.36, "C7": -0.39, "C11": 0.01, "N15": -1.45, "C16": 0.03, "C20": 0.39, "C21": 0.03, "C25": 0.03, "N29": -1.04, "C30": 0.3, "N34": -1.32, "C35": 0.29, "C39": 0.29, "N43": -1.31, "C44": 0.3}, "work_function_eV": {"the_layer_alone": 4.58, "with_it": 3.63}, "wavenumbers_cm-1": "1266i 39 54 70 88 91 108 121 127 143 152 171 178 190 192 200 215 218 223 232 240 253 255 263 270 270 279 290 297 322 330 335 342 353 361 367 378 409 417 435 461 464 489 501 506 514 523 559 576 609 756 787 826 881 889 892 893 899 903 921 928 965 999 1005 1006 1007 1009 1045 1056 1066 1090 1097 1102 1109 1112 1117 1153 1173 1175 1179 1185 1185 1188 1276 1334 1335 1339 1355 1366 1369 1370 1387 1392 1395 1399 1406 1410 1416 1420 1422 1424 1430 1432 1432 1437 1442 1443 1449 1451 1452 1455 1469 2836 2838 2857 2878 2914 2927 2930 2935 2939 2942 2943 2945 2950 2967 2972 2988 2991 2995 3006 3009 3016 3022 3024 3029 3033 3034 3037 3067 3102", "structure_Å": "Mo1 0.00 0.00 4.44; C2 -1.79 -3.67 5.37; H3 -2.63 -4.20 5.85; H4 -0.93 -3.73 6.05; H5 -1.54 -4.23 4.46; C6 -2.19 -2.20 5.11; C7 -3.63 -2.16 4.54; H8 -4.07 -1.16 4.67; H9 -4.32 -2.85 5.03; H10 -3.45 -3.19 3.47; C11 -2.16 -1.54 6.50; H12 -1.13 -1.58 6.90; H13 -2.81 -2.10 7.20; H14 -2.49 -0.50 6.49; N15 -1.28 -1.49 4.18; C16 -0.15 1.44 8.06; H17 -0.49 0.41 8.27; H18 -1.00 2.00 7.64; H19 0.13 1.92 9.02; C20 1.05 1.43 7.11; C21 2.18 0.63 7.80; H22 3.11 0.67 7.22; H23 1.89 -0.43 7.93; H24 2.37 1.06 8.79; C25 1.58 2.85 6.85; H26 2.39 2.83 6.11; H27 0.79 3.52 6.47; H28 1.97 3.29 7.79; N29 0.70 0.81 5.84; C30 1.41 -2.81 4.99; H31 0.55 -3.30 4.53; H32 2.27 -3.50 4.93; H33 1.18 -2.62 6.06; N34 1.70 -1.54 4.31; C35 2.94 -1.04 4.93; H36 3.17 -0.01 4.61; H37 3.80 -1.70 4.69; H38 2.82 -1.04 6.02; C39 -1.29 2.83 4.83; H40 -1.20 2.81 5.93; H41 -0.29 3.07 4.44; H42 -1.98 3.66 4.57; N43 -1.78 1.53 4.35; C44 -3.06 1.36 5.06; H45 -3.74 2.20 4.83; H46 -3.55 0.43 4.77; H47 -2.90 1.36 6.15; Al(l) -1.14 -1.68 2.27; Al(l) 1.71 -1.54 2.33; Al(l) -1.72 1.17 2.39; Al(l) 1.05 1.14 2.31; Al(l) -3.84 -1.81 2.29; Al(l) -2.89 -4.42 2.15"}}, "notes": ["In RPBE the reactant lies above the free molecule at this structure, so barriers and rates from that state mean little there."], "run_times": ["a search for a fragment's layers with the learned potential PET-MAD (129 atoms): 884 s on 16 vCPUs (AMD EPYC).", "anneals by molecular dynamics, and relaxations with a learned potential, and not DFT (125 atoms): 42 s on one shared H100.", "relaxations with a learned potential, and not DFT (125 atoms): 1 s on one shared H100.", "rev-vdW-DF2 relaxation of a slab in our DFT code (125 atoms): 83 s on 16 vCPUs (AMD EPYC).", "rev-vdW-DF2 single point on a slab in our DFT code, with a search for lower electronic states, 2 runs (125 atoms): 73 to 883 s each on 16 vCPUs (AMD EPYC, Intel Xeon).", "a search for a fragment's poses with the learned potential PET-MAD (172 atoms): 3,078 s on 16 vCPUs (AMD EPYC).", "a search for a step's saddles with the learned potential PET-MAD (172 atoms): 3,438 s on 16 vCPUs (Intel Xeon).", "a run of our DFT code that needed more memory, 10 runs (125 to 172 atoms): 386 to 1,762 s each on 16 vCPUs (AMD EPYC, Intel Xeon).", "rev-vdW-DF2 search for a saddle and its ends in our DFT code, with the learned potential PET-MAD choosing the steps (172 atoms): 3,257 s on 32 vCPUs (AMD EPYC).", "rev-vdW-DF2 single point on a slab in our DFT code, with a search for lower electronic states, 2 runs (125 to 172 atoms): 373 s each on 32 vCPUs (AMD EPYC).", "r²SCAN+rVV10 single point on a slab in our DFT code, with a search for lower electronic states, 2 runs (125 to 172 atoms): 410 to 677 s each on 16 vCPUs (AMD EPYC).", "optB88-vdW single point on a slab in our DFT code, with a search for lower electronic states, 2 runs (125 to 172 atoms): 104 to 416 s each on 16 vCPUs (AMD EPYC, Intel Xeon).", "RPBE single point on a slab in our DFT code, with a search for lower electronic states, 2 runs (125 to 172 atoms): 164 to 166 s each on 16 vCPUs (AMD EPYC, Intel Xeon).", "rev-vdW-DF2 force constants of an adsorbate by finite differences in our DFT code, 8 runs (172 atoms): 1,512 to 4,515 s each on 32 vCPUs (AMD EPYC, Intel Xeon)."]}